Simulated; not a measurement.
{"material": "monolayer PdS₂ on TiN(110)", "family": "contacts to monolayer semiconductors", "design": {"channel": "PdS2", "contact": "TiN", "face": "(110)"}, "system": "monolayer PdS₂ on TiN(110)", "channel": "PdS₂", "contact": "TiN", "contact_structure": "rock salt", "contact_face": "(110)", "method": "One unstrained sheet on a slab of the contact, relaxed in r²SCAN+rVV10 by our DFT code, with 0.1 eV of Gaussian smearing, from a structure that the learned potential PET-MAD had chosen and relaxed. The free sheet's HSE06 band edges, with spin–orbit shifts from r²SCAN in VASP, are placed by the electrostatic potential at the sheet's innermost atoms. The values are the cells' weighted mean.", "check_against_measurements": {"summary": "Against published spectra of 18 monolayers on clean conductors (such as those of Bruix et al.), hole barriers were 0.20 eV off (root mean square, and 0.64 at worst), and the change from one channel to another 0.13 eV off, while three monolayer transistors' electron barriers (Xing et al. and Liu et al.) were 0.16 to 0.63 eV under the calculated ones. The change from one contact to another is much less sure: in those spectra it was 0.23 eV off, no better than predicting no change (0.20), and in devices, mostly of thicker flakes that were calculated as one sheet, it was 0.34 eV off against 0.42, a gain that rests on one laboratory's series, with only 5 of 14 large calculated changes measured at half their size or more. One more measured contact gave no result, as its relaxation didn't settle. A later comparison, with one spectrum each of MoSSe, WSSe, PtTe₂, phosphorene, arsenene and PbI₂ (such as that of Sakano et al.), was worse: their hole barriers were 0.38 eV off (0.73 for phosphorene), and a change of channel 0.41 eV, against 0.73 for predicting none. Beyond those, only the dichalcogenides of Mo and W, PtSe₂, InSe and GaSe were compared. The other properties, the metallic compounds and most of the other contacts weren't.", "properties": {"electron barrier": {"bar": "missed, with an error of 0.23 eV in a change of contact in spectra, against 0.20 for predicting no change, though it met the bar in devices and, over all the spectra, for a change of channel", "least_change_taken_as_resolved": "0.45 eV"}, "hole barrier": {"bar": "missed, with an error of 0.23 eV in a change of contact in spectra, against 0.20 for predicting no change, though it met the bar in devices and, over all the spectra, for a change of channel", "least_change_taken_as_resolved": "0.45 eV"}}, "failed": {"a barrier's change between two contacts, against spectra": "an error in a change of 0.23 eV, against a bar of 0.40 and 0.20 for predicting no change, though it beat that against devices"}}, "limits": "This is an ideal, clean and static contact to an undoped sheet, unlike a metal that is evaporated straight onto one. The free sheet's edges are moved rigidly, which leaves out the contact's screening of the gap and the mixing of their states. Barriers read from transistors can be far lower. Only pure Fe, Co and Ni have spin, and no charge density wave is looked for, though a contact's free top layer can relax into one. The sheet can shift one thin slab's work function by up to about 0.3 eV.", "caution": "Some of these results are doubtful; see the notes after them.", "definitions": "The electron barrier is the sheet's conduction edge less the Fermi level, and the hole barrier the Fermi level less its valence edge. The spacing is between the two facing planes of atoms. The work of separation parts the two without letting either relax.", "free_sheet": {"structure": "pentagonal", "lattice_A": [5.407, 5.526], "ionisation_energy_eV": 6.224, "electron_affinity_eV": 3.987}, "values": {"electron_barrier_eV": 0.832, "hole_barrier_eV": 1.405, "work_function_of_slab_underside_eV": 3.06, "vacuum_level_change_on_adding_sheet_eV": 1.887, "rigid_work_of_separation_J_per_m2": 2.555, "spacing_between_outer_planes_A": 2.339}, "cells": [{"contact_thickness": "6 planes", "contact_strains": [0.015, -0.0282], "area_A2": 149.4, "weight": 0.5, "values": {"electron_barrier_eV": 0.829, "hole_barrier_eV": 1.408, "work_function_of_slab_underside_eV": 3.01, "vacuum_level_change_on_adding_sheet_eV": 1.933, "rigid_work_of_separation_J_per_m2": 2.547, "spacing_between_outer_planes_A": 2.344}, "largest_force_eV_per_A": 0.034, "structure_from_learned_potential": {"cell_A": [[-10.814, 5.526, 0.0], [-5.407, -11.052, 0.0], [0.0, 0.0, 25.663]], "symbols": ["S", "S", "Pd", "Pd", "S", "S", "S", "S", "Pd", "Pd", "S", "S", "S", "S", "Pd", "Pd", "S", "S", "S", "S", "Pd", "Pd", "S", "S", "S", "S", "Pd", "Pd", "S", "S", "Ti", "Ti", "Ti", "Ti", "Ti", "Ti", "Ti", "Ti", "Ti", "Ti", "Ti", "Ti", "N", "N", "N", "N", "N", "N", "N", "N", "N", "N", "N", "N", "Ti", "Ti", "Ti", "Ti", "Ti", "Ti", "Ti", "Ti", "Ti", "Ti", "Ti", "Ti", "N", "N", "N", "N", "N", "N", "N", "N", "N", "N", "N", "N", "Ti", "Ti", "Ti", "Ti", "Ti", "Ti", "Ti", "Ti", "Ti", "Ti", "Ti", "Ti", "N", "N", "N", "N", "N", "N", "N", "N", "N", "N", "N", "N", "Ti", "Ti", "Ti", "Ti", "Ti", "Ti", "Ti", "Ti", "Ti", "Ti", "Ti", "Ti", "N", "N", "N", "N", "N", "N", "N", "N", "N", "N", "N", "N", "Ti", "Ti", "Ti", "Ti", "Ti", "Ti", "Ti", "Ti", "Ti", "Ti", "Ti", "Ti", "N", "N", "N", "N", "N", "N", "N", "N", "N", "N", "N", "N", "Ti", "Ti", "Ti", "Ti", "Ti", "Ti", "Ti", "Ti", "Ti", "Ti", "Ti", "Ti", "N", "N", "N", "N", "N", "N", "N", "N", "N", "N", "N", "N"], "positions_A": [[-20.114, -1.242, 18.553], [-18.991, 1.618, 18.0], [-18.196, -0.489, 17.516], [-15.614, 2.296, 17.082], [-17.847, 2.78, 16.676], [-16.012, 0.076, 17.006], [-20.314, 4.448, 17.812], [-18.437, 7.096, 18.406], [-18.136, 5.027, 17.278], [-15.28, 7.844, 17.5], [-17.442, 8.544, 17.273], [-16.005, 5.792, 16.568], [-14.701, -0.79, 18.356], [-13.424, 1.786, 16.74], [-12.742, -0.34, 17.023], [-9.636, 2.49, 17.673], [-11.118, 3.479, 16.305], [-10.352, 0.485, 16.717], [-14.557, 4.352, 16.986], [-13.163, 7.166, 18.069], [-12.388, 5.243, 17.134], [-9.828, 8.059, 17.907], [-11.951, 8.493, 16.996], [-10.235, 5.945, 17.234], [-9.363, 4.596, 18.663], [-7.652, 7.459, 18.317], [-7.309, 5.196, 17.818], [-4.71, 7.847, 16.96], [-6.896, 8.479, 16.548], [-5.638, 5.687, 16.377], [-9.905, 2.827, 14.422], [-13.096, -1.443, 14.422], [-9.043, 0.034, 14.456], [-4.908, 1.378, 14.408], [-12.259, -4.178, 14.549], [-8.094, -2.752, 14.424], [-4.112, -1.355, 14.55], [0.074, -0.054, 14.629], [-11.273, -6.835, 14.487], [-7.218, -5.536, 14.41], [-3.098, -4.11, 14.469], [-6.322, -8.345, 14.442], [-6.023, -2.023, 14.369], [-9.159, -6.197, 14.398], [-5.207, -4.831, 14.35], [-12.003, 2.021, 14.273], [-8.352, -8.996, 14.431], [-4.276, -7.604, 14.436], [-11.054, -0.727, 14.345], [-7.067, 0.692, 14.414], [-2.03, -0.694, 14.378], [-14.158, -4.832, 14.439], [-9.99, -3.403, 14.389], [-7.929, 3.463, 14.403], [-1.593, -2.056, 13.054], [-4.737, -6.223, 13.089], [-11.496, 0.656, 13.032], [-7.436, 2.096, 13.096], [-14.664, -3.462, 13.085], [-10.576, -2.081, 13.058], [-6.546, -0.657, 13.066], [-2.452, 0.679, 13.094], [-13.733, -6.209, 13.06], [-9.672, -4.828, 13.071], [-5.614, -3.445, 13.059], [-8.791, -7.6, 13.086], [-8.557, -1.367, 13.049], [-11.707, -5.522, 13.06], [-7.646, -4.142, 13.047], [-3.607, -2.748, 13.049], [-5.41, 2.777, 13.06], [-6.757, -6.925, 13.068], [-2.714, -5.536, 13.041], [-9.468, 1.377, 13.037], [-4.5, 0.003, 13.04], [-5.85, -9.694, 13.072], [-12.618, -2.777, 13.039], [-10.365, 4.16, 13.041], [-4.055, -1.382, 11.505], [-7.209, -5.526, 11.505], [-3.154, -4.145, 11.505], [-9.913, 2.763, 11.505], [-6.308, -8.289, 11.505], [-13.067, -1.382, 11.505], [-9.012, 0.0, 11.505], [-4.956, 1.382, 11.505], [0.0, 0.0, 11.505], [-12.166, -4.145, 11.505], [-8.11, -2.763, 11.505], [-11.265, -6.908, 11.505], [-11.039, -0.691, 11.482], [-14.193, -4.835, 11.482], [-10.138, -3.454, 11.482], [-6.083, -2.072, 11.482], [-7.885, 3.454, 11.482], [-9.237, -6.217, 11.482], [-5.182, -4.835, 11.482], [-11.94, 2.072, 11.482], [-6.984, 0.691, 11.482], [-8.336, -8.98, 11.482], [-4.28, -7.598, 11.482], [-2.028, -0.691, 11.482], [-6.533, -0.691, 9.958], [-9.688, -4.835, 9.958], [-5.632, -3.454, 9.958], [-1.577, -2.072, 9.958], [-8.786, -7.598, 9.958], [-4.731, -6.217, 9.958], [-11.49, 0.691, 9.958], [-7.435, 2.072, 9.958], [-2.478, 0.691, 9.958], [-14.644, -3.454, 9.958], [-10.589, -2.072, 9.958], [-13.743, -6.217, 9.958], [-2.704, -5.526, 9.995], [-5.858, -9.671, 9.995], [-12.616, -2.763, 9.995], [-8.561, -1.382, 9.995], [-10.363, 4.145, 9.995], [-11.715, -5.526, 9.995], [-7.66, -4.145, 9.995], [-3.605, -2.763, 9.995], [-9.462, 1.382, 9.995], [-5.407, 2.763, 9.995], [-6.759, -6.908, 9.995], [-4.506, 0.0, 9.995], [-9.012, 0.0, 8.4], [-12.166, -4.145, 8.4], [-8.11, -2.763, 8.4], [-4.055, -1.382, 8.4], [-11.265, -6.908, 8.4], [-7.209, -5.526, 8.4], [-3.154, -4.145, 8.4], [-9.913, 2.763, 8.4], [-4.956, 1.382, 8.4], [-6.308, -8.289, 8.4], [-13.067, -1.382, 8.4], [0.0, 0.0, 8.4], [-5.182, -4.835, 8.459], [-8.336, -8.98, 8.459], [-4.28, -7.598, 8.459], [-11.039, -0.691, 8.459], [-2.028, -0.691, 8.459], [-14.193, -4.835, 8.459], [-10.138, -3.454, 8.459], [-6.083, -2.072, 8.459], [-11.94, 2.072, 8.459], [-7.885, 3.454, 8.459], [-9.237, -6.217, 8.459], [-6.984, 0.691, 8.459], [-11.49, 0.691, 7.142], [-14.644, -3.454, 7.142], [-10.589, -2.072, 7.142], [-6.533, -0.691, 7.142], [-13.743, -6.217, 7.142], [-9.688, -4.835, 7.142], [-5.632, -3.454, 7.142], [-1.577, -2.072, 7.142], [-7.435, 2.072, 7.142], [-8.786, -7.598, 7.142], [-4.731, -6.217, 7.142], [-2.478, 0.691, 7.142], [-7.66, -4.145, 7.0], [-5.407, 2.763, 7.0], [-6.759, -6.908, 7.0], [-2.704, -5.526, 7.0], [-4.506, 0.0, 7.0], [-5.858, -9.671, 7.0], [-12.616, -2.763, 7.0], [-8.561, -1.382, 7.0], [-3.605, -2.763, 7.0], [-10.363, 4.145, 7.0], [-11.715, -5.526, 7.0], [-9.462, 1.382, 7.0]]}, "structure_after_dft": {"cell_A": [[-10.814, 5.526, 0.0], [-5.407, -11.052, 0.0], [0.0, 0.0, 25.663]], "symbols": ["S", "S", "Pd", "Pd", "S", "S", "S", "S", "Pd", "Pd", "S", "S", "S", "S", "Pd", "Pd", "S", "S", "S", "S", "Pd", "Pd", "S", "S", "S", "S", "Pd", "Pd", "S", "S", "Ti", "Ti", "Ti", "Ti", "Ti", "Ti", "Ti", "Ti", "Ti", "Ti", "Ti", "Ti", "N", "N", "N", "N", "N", "N", "N", "N", "N", "N", "N", "N", "Ti", "Ti", "Ti", "Ti", "Ti", "Ti", "Ti", "Ti", "Ti", "Ti", "Ti", "Ti", "N", "N", "N", "N", "N", "N", "N", "N", "N", "N", "N", "N", "Ti", "Ti", "Ti", "Ti", "Ti", "Ti", "Ti", "Ti", "Ti", "Ti", "Ti", "Ti", "N", "N", "N", "N", "N", "N", "N", "N", "N", "N", "N", "N", "Ti", "Ti", "Ti", "Ti", "Ti", "Ti", "Ti", "Ti", "Ti", "Ti", "Ti", "Ti", "N", "N", "N", "N", "N", "N", "N", "N", "N", "N", "N", "N", "Ti", "Ti", "Ti", "Ti", "Ti", "Ti", "Ti", "Ti", "Ti", "Ti", "Ti", "Ti", "N", "N", "N", "N", "N", "N", "N", "N", "N", "N", "N", "N", "Ti", "Ti", "Ti", "Ti", "Ti", "Ti", "Ti", "Ti", "Ti", "Ti", "Ti", "Ti", "N", "N", "N", "N", "N", "N", "N", "N", "N", "N", "N", "N"], "positions_A": [[-20.142, -1.197, 18.581], [-19.051, 1.696, 17.959], [-18.28, -0.401, 17.44], [-15.602, 2.328, 17.019], [-17.843, 2.87, 16.678], [-16.054, 0.108, 17.033], [-20.368, 4.572, 17.726], [-18.448, 7.173, 18.49], [-18.166, 5.091, 17.309], [-15.331, 7.911, 17.524], [-17.498, 8.608, 17.297], [-16.032, 5.874, 16.621], [-15.115, -0.704, 18.706], [-13.415, 1.742, 16.833], [-13.29, -0.518, 16.787], [-9.588, 2.626, 17.657], [-11.12, 3.552, 16.287], [-10.237, 0.691, 16.572], [-14.588, 4.398, 16.976], [-13.206, 7.226, 18.065], [-12.385, 5.321, 17.124], [-9.916, 8.143, 17.926], [-12.012, 8.567, 16.976], [-10.229, 6.038, 17.201], [-9.431, 4.727, 18.721], [-7.708, 7.5, 18.366], [-7.352, 5.263, 17.9], [-4.787, 7.933, 16.954], [-7.022, 8.455, 16.506], [-5.703, 5.744, 16.41], [-9.874, 2.791, 14.446], [-13.125, -1.387, 14.406], [-9.039, 0.058, 14.472], [-4.902, 1.394, 14.415], [-12.233, -4.132, 14.524], [-8.098, -2.769, 14.425], [-4.06, -1.385, 14.456], [-0.008, -0.062, 14.529], [-11.208, -6.808, 14.459], [-7.261, -5.529, 14.447], [-3.094, -4.15, 14.546], [-6.369, -8.33, 14.43], [-6.036, -2.03, 14.351], [-9.188, -6.197, 14.394], [-5.213, -4.828, 14.353], [-11.999, 2.02, 14.273], [-8.35, -8.991, 14.428], [-4.294, -7.593, 14.399], [-11.029, -0.711, 14.319], [-7.046, 0.696, 14.388], [-2.028, -0.706, 14.349], [-14.158, -4.82, 14.394], [-10.047, -3.413, 14.356], [-7.928, 3.458, 14.386], [-1.592, -2.09, 13.038], [-4.747, -6.215, 13.1], [-11.511, 0.675, 13.052], [-7.407, 2.095, 13.104], [-14.687, -3.465, 13.095], [-10.572, -2.058, 13.076], [-6.547, -0.674, 13.07], [-2.452, 0.682, 13.077], [-13.736, -6.205, 13.083], [-9.687, -4.807, 13.058], [-5.613, -3.458, 13.074], [-8.81, -7.598, 13.068], [-8.556, -1.379, 13.039], [-11.71, -5.521, 13.047], [-7.652, -4.146, 13.028], [-3.609, -2.763, 13.042], [-5.412, 2.782, 13.043], [-6.771, -6.91, 13.048], [-2.718, -5.531, 13.021], [-9.457, 1.376, 13.017], [-4.499, -0.001, 13.038], [-5.865, -9.687, 13.056], [-12.626, -2.756, 13.019], [-10.36, 4.148, 13.042], [-4.055, -1.382, 11.521], [-7.209, -5.526, 11.521], [-3.154, -4.145, 11.521], [-9.913, 2.763, 11.521], [-6.308, -8.289, 11.521], [-13.067, -1.382, 11.521], [-9.012, 0.0, 11.521], [-4.956, 1.382, 11.521], [0.0, 0.0, 11.521], [-12.166, -4.145, 11.521], [-8.11, -2.763, 11.521], [-11.265, -6.908, 11.521], [-11.039, -0.691, 11.482], [-14.193, -4.835, 11.482], [-10.138, -3.454, 11.482], [-6.083, -2.072, 11.482], [-7.885, 3.454, 11.482], [-9.237, -6.217, 11.482], [-5.182, -4.835, 11.482], [-11.94, 2.072, 11.482], [-6.984, 0.691, 11.482], [-8.336, -8.98, 11.482], [-4.28, -7.598, 11.482], [-2.028, -0.691, 11.482], [-6.533, -0.691, 9.975], [-9.688, -4.835, 9.975], [-5.632, -3.454, 9.975], [-1.577, -2.072, 9.975], [-8.786, -7.598, 9.975], [-4.731, -6.217, 9.975], [-11.49, 0.691, 9.975], [-7.435, 2.072, 9.975], [-2.478, 0.691, 9.975], [-14.644, -3.454, 9.975], [-10.589, -2.072, 9.975], [-13.743, -6.217, 9.975], [-2.704, -5.526, 9.997], [-5.858, -9.671, 9.997], [-12.616, -2.763, 9.997], [-8.561, -1.382, 9.997], [-10.363, 4.145, 9.997], [-11.715, -5.526, 9.997], [-7.66, -4.145, 9.997], [-3.605, -2.763, 9.997], [-9.462, 1.382, 9.997], [-5.407, 2.763, 9.997], [-6.759, -6.908, 9.997], [-4.506, 0.0, 9.997], [-9.012, 0.0, 8.402], [-12.166, -4.145, 8.402], [-8.11, -2.763, 8.402], [-4.055, -1.382, 8.402], [-11.265, -6.908, 8.402], [-7.209, -5.526, 8.402], [-3.154, -4.145, 8.402], [-9.913, 2.763, 8.402], [-4.956, 1.382, 8.402], [-6.308, -8.289, 8.402], [-13.067, -1.382, 8.402], [0.0, 0.0, 8.402], [-5.182, -4.835, 8.473], [-8.336, -8.98, 8.473], [-4.28, -7.598, 8.473], [-11.039, -0.691, 8.473], [-2.028, -0.691, 8.473], [-14.193, -4.835, 8.473], [-10.138, -3.454, 8.473], [-6.083, -2.072, 8.473], [-11.94, 2.072, 8.473], [-7.885, 3.454, 8.473], [-9.237, -6.217, 8.473], [-6.984, 0.691, 8.473], [-11.49, 0.691, 7.14], [-14.644, -3.454, 7.14], [-10.589, -2.072, 7.14], [-6.533, -0.691, 7.14], [-13.743, -6.217, 7.14], [-9.688, -4.835, 7.14], [-5.632, -3.454, 7.14], [-1.577, -2.072, 7.14], [-7.435, 2.072, 7.14], [-8.786, -7.598, 7.14], [-4.731, -6.217, 7.14], [-2.478, 0.691, 7.14], [-7.66, -4.145, 7.024], [-5.407, 2.763, 7.024], [-6.759, -6.908, 7.024], [-2.704, -5.526, 7.024], [-4.506, 0.0, 7.024], [-5.858, -9.671, 7.024], [-12.616, -2.763, 7.024], [-8.561, -1.382, 7.024], [-3.605, -2.763, 7.024], [-10.363, 4.145, 7.024], [-11.715, -5.526, 7.024], [-9.462, 1.382, 7.024]]}}, {"contact_thickness": "7 planes", "contact_strains": [0.015, -0.0282], "area_A2": 149.4, "weight": 0.5, "values": {"electron_barrier_eV": 0.834, "hole_barrier_eV": 1.403, "work_function_of_slab_underside_eV": 3.111, "vacuum_level_change_on_adding_sheet_eV": 1.841, "rigid_work_of_separation_J_per_m2": 2.564, "spacing_between_outer_planes_A": 2.334}, "largest_force_eV_per_A": 0.035, "structure_from_learned_potential": {"cell_A": [[-10.814, 5.526, 0.0], [-5.407, -11.052, 0.0], [0.0, 0.0, 27.18]], "symbols": ["S", "S", "Pd", "Pd", "S", "S", "S", "S", "Pd", "Pd", "S", "S", "S", "S", "Pd", "Pd", "S", "S", "S", "S", "Pd", "Pd", "S", "S", "S", "S", "Pd", "Pd", "S", "S", "Ti", "Ti", "Ti", "Ti", "Ti", "Ti", "Ti", "Ti", "Ti", "Ti", "Ti", "Ti", "N", "N", "N", "N", "N", "N", "N", "N", "N", "N", "N", "N", "Ti", "Ti", "Ti", "Ti", "Ti", "Ti", "Ti", "Ti", "Ti", "Ti", "Ti", "Ti", "N", "N", "N", "N", "N", "N", "N", "N", "N", "N", "N", "N", "Ti", "Ti", "Ti", "Ti", "Ti", "Ti", "Ti", "Ti", "Ti", "Ti", "Ti", "Ti", "N", "N", "N", "N", "N", "N", "N", "N", "N", "N", "N", "N", "Ti", "Ti", "Ti", "Ti", "Ti", "Ti", "Ti", "Ti", "Ti", "Ti", "Ti", "Ti", "N", "N", "N", "N", "N", "N", "N", "N", "N", "N", "N", "N", "Ti", "Ti", "Ti", "Ti", "Ti", "Ti", "Ti", "Ti", "Ti", "Ti", "Ti", "Ti", "N", "N", "N", "N", "N", "N", "N", "N", "N", "N", "N", "N", "Ti", "Ti", "Ti", "Ti", "Ti", "Ti", "Ti", "Ti", "Ti", "Ti", "Ti", "Ti", "N", "N", "N", "N", "N", "N", "N", "N", "N", "N", "N", "N", "Ti", "Ti", "Ti", "Ti", "Ti", "Ti", "Ti", "Ti", "Ti", "Ti", "Ti", "Ti", "N", "N", "N", "N", "N", "N", "N", "N", "N", "N", "N", "N"], "positions_A": [[-20.113, -1.237, 20.066], [-18.991, 1.624, 19.516], [-18.195, -0.485, 19.028], [-15.614, 2.299, 18.597], [-17.846, 2.785, 18.191], [-16.012, 0.08, 18.52], [-20.316, 4.453, 19.325], [-18.439, 7.099, 19.924], [-18.137, 5.031, 18.793], [-15.279, 7.847, 19.017], [-17.441, 8.549, 18.795], [-16.006, 5.796, 18.086], [-14.702, -0.788, 19.873], [-13.425, 1.788, 18.255], [-12.744, -0.339, 18.537], [-9.636, 2.494, 19.189], [-11.119, 3.481, 17.822], [-10.353, 0.49, 18.23], [-14.558, 4.356, 18.508], [-13.16, 7.17, 19.585], [-12.388, 5.246, 18.649], [-9.828, 8.061, 19.422], [-11.951, 8.498, 18.511], [-10.235, 5.948, 18.748], [-9.366, 4.599, 20.18], [-7.653, 7.462, 19.836], [-7.31, 5.199, 19.338], [-4.71, 7.85, 18.474], [-6.898, 8.48, 18.063], [-5.639, 5.69, 17.893], [-9.901, 2.829, 15.942], [-13.101, -1.444, 15.942], [-9.043, 0.034, 15.976], [-4.905, 1.379, 15.926], [-12.264, -4.178, 16.069], [-8.095, -2.752, 15.942], [-4.112, -1.355, 16.072], [0.078, -0.054, 16.154], [-11.278, -6.836, 16.01], [-7.218, -5.536, 15.929], [-3.097, -4.11, 15.986], [-6.322, -8.346, 15.961], [-6.022, -2.023, 15.884], [-9.158, -6.197, 15.914], [-5.208, -4.831, 15.866], [-12.002, 2.021, 15.789], [-8.352, -8.996, 15.948], [-4.276, -7.603, 15.953], [-11.053, -0.726, 15.862], [-7.068, 0.692, 15.93], [-2.029, -0.694, 15.894], [-14.16, -4.831, 15.956], [-9.989, -3.402, 15.906], [-7.928, 3.463, 15.921], [-1.593, -2.056, 14.57], [-4.737, -6.223, 14.601], [-11.496, 0.655, 14.547], [-7.435, 2.095, 14.608], [-14.665, -3.463, 14.595], [-10.577, -2.081, 14.572], [-6.546, -0.657, 14.579], [-2.45, 0.678, 14.608], [-13.733, -6.209, 14.57], [-9.672, -4.828, 14.584], [-5.613, -3.445, 14.572], [-8.792, -7.599, 14.599], [-8.558, -1.367, 14.569], [-11.707, -5.522, 14.58], [-7.645, -4.142, 14.568], [-3.607, -2.748, 14.569], [-5.41, 2.778, 14.58], [-6.757, -6.925, 14.588], [-2.714, -5.536, 14.56], [-9.468, 1.377, 14.557], [-4.498, 0.003, 14.56], [-5.849, -9.695, 14.592], [-12.618, -2.777, 14.559], [-10.364, 4.16, 14.562], [-4.055, -1.382, 13.022], [-7.209, -5.526, 13.022], [-3.154, -4.145, 13.022], [-9.913, 2.763, 13.022], [-6.308, -8.289, 13.022], [-13.067, -1.382, 13.022], [-9.012, 0.0, 13.022], [-4.956, 1.382, 13.022], [0.0, 0.0, 13.022], [-12.166, -4.145, 13.022], [-8.11, -2.763, 13.022], [-11.265, -6.908, 13.022], [-11.039, -0.691, 12.997], [-14.193, -4.835, 12.997], [-10.138, -3.454, 12.997], [-6.083, -2.072, 12.997], [-7.885, 3.454, 12.997], [-9.237, -6.217, 12.997], [-5.182, -4.835, 12.997], [-11.94, 2.072, 12.997], [-6.984, 0.691, 12.997], [-8.336, -8.98, 12.997], [-4.28, -7.598, 12.997], [-2.028, -0.691, 12.997], [-6.533, -0.691, 11.494], [-9.688, -4.835, 11.494], [-5.632, -3.454, 11.494], [-1.577, -2.072, 11.494], [-8.786, -7.598, 11.494], [-4.731, -6.217, 11.494], [-11.49, 0.691, 11.494], [-7.435, 2.072, 11.494], [-2.478, 0.691, 11.494], [-14.644, -3.454, 11.494], [-10.589, -2.072, 11.494], [-13.743, -6.217, 11.494], [-2.704, -5.526, 11.498], [-5.858, -9.671, 11.498], [-12.616, -2.763, 11.498], [-8.561, -1.382, 11.498], [-10.363, 4.145, 11.498], [-11.715, -5.526, 11.498], [-7.66, -4.145, 11.498], [-3.605, -2.763, 11.498], [-9.462, 1.382, 11.498], [-5.407, 2.763, 11.498], [-6.759, -6.908, 11.498], [-4.506, 0.0, 11.498], [-9.012, 0.0, 9.965], [-12.166, -4.145, 9.965], [-8.11, -2.763, 9.965], [-4.055, -1.382, 9.965], [-11.265, -6.908, 9.965], [-7.209, -5.526, 9.965], [-3.154, -4.145, 9.965], [-9.913, 2.763, 9.965], [-4.956, 1.382, 9.965], [-6.308, -8.289, 9.965], [-13.067, -1.382, 9.965], [0.0, 0.0, 9.965], [-5.182, -4.835, 9.994], [-8.336, -8.98, 9.994], [-4.28, -7.598, 9.994], [-11.039, -0.691, 9.994], [-2.028, -0.691, 9.994], [-14.193, -4.835, 9.994], [-10.138, -3.454, 9.994], [-6.083, -2.072, 9.994], [-11.94, 2.072, 9.994], [-7.885, 3.454, 9.994], [-9.237, -6.217, 9.994], [-6.984, 0.691, 9.994], [-11.49, 0.691, 8.399], [-14.644, -3.454, 8.399], [-10.589, -2.072, 8.399], [-6.533, -0.691, 8.399], [-13.743, -6.217, 8.399], [-9.688, -4.835, 8.399], [-5.632, -3.454, 8.399], [-1.577, -2.072, 8.399], [-7.435, 2.072, 8.399], [-8.786, -7.598, 8.399], [-4.731, -6.217, 8.399], [-2.478, 0.691, 8.399], [-7.66, -4.145, 8.46], [-5.407, 2.763, 8.46], [-6.759, -6.908, 8.46], [-2.704, -5.526, 8.46], [-4.506, 0.0, 8.46], [-5.858, -9.671, 8.46], [-12.616, -2.763, 8.46], [-8.561, -1.382, 8.46], [-3.605, -2.763, 8.46], [-10.363, 4.145, 8.46], [-11.715, -5.526, 8.46], [-9.462, 1.382, 8.46], [-3.154, -4.145, 7.143], [-6.308, -8.289, 7.143], [-13.067, -1.382, 7.143], [-9.012, 0.0, 7.143], [0.0, 0.0, 7.143], [-12.166, -4.145, 7.143], [-8.11, -2.763, 7.143], [-4.055, -1.382, 7.143], [-9.913, 2.763, 7.143], [-11.265, -6.908, 7.143], [-7.209, -5.526, 7.143], [-4.956, 1.382, 7.143], [-10.138, -3.454, 7.0], [-7.885, 3.454, 7.0], [-9.237, -6.217, 7.0], [-5.182, -4.835, 7.0], [-6.984, 0.691, 7.0], [-8.336, -8.98, 7.0], [-4.28, -7.598, 7.0], [-11.039, -0.691, 7.0], [-6.083, -2.072, 7.0], [-2.028, -0.691, 7.0], [-14.193, -4.835, 7.0], [-11.94, 2.072, 7.0]]}, "structure_after_dft": {"cell_A": [[-10.814, 5.526, 0.0], [-5.407, -11.052, 0.0], [0.0, 0.0, 27.18]], "symbols": ["S", "S", "Pd", "Pd", "S", "S", "S", "S", "Pd", "Pd", "S", "S", "S", "S", "Pd", "Pd", "S", "S", "S", "S", "Pd", "Pd", "S", "S", "S", "S", "Pd", "Pd", "S", "S", "Ti", "Ti", "Ti", "Ti", "Ti", "Ti", "Ti", "Ti", "Ti", "Ti", "Ti", "Ti", "N", "N", "N", "N", "N", "N", "N", "N", "N", "N", "N", "N", "Ti", "Ti", "Ti", "Ti", "Ti", "Ti", "Ti", "Ti", "Ti", "Ti", "Ti", "Ti", "N", "N", "N", "N", "N", "N", "N", "N", "N", "N", "N", "N", "Ti", "Ti", "Ti", "Ti", "Ti", "Ti", "Ti", "Ti", "Ti", "Ti", "Ti", "Ti", "N", "N", "N", "N", "N", "N", "N", "N", "N", "N", "N", "N", "Ti", "Ti", "Ti", "Ti", "Ti", "Ti", "Ti", "Ti", "Ti", "Ti", "Ti", "Ti", "N", "N", "N", "N", "N", "N", "N", "N", "N", "N", "N", "N", "Ti", "Ti", "Ti", "Ti", "Ti", "Ti", "Ti", "Ti", "Ti", "Ti", "Ti", "Ti", "N", "N", "N", "N", "N", "N", "N", "N", "N", "N", "N", "N", "Ti", "Ti", "Ti", "Ti", "Ti", "Ti", "Ti", "Ti", "Ti", "Ti", "Ti", "Ti", "N", "N", "N", "N", "N", "N", "N", "N", "N", "N", "N", "N", "Ti", "Ti", "Ti", "Ti", "Ti", "Ti", "Ti", "Ti", "Ti", "Ti", "Ti", "Ti", "N", "N", "N", "N", "N", "N", "N", "N", "N", "N", "N", "N"], "positions_A": [[-20.157, -1.203, 20.092], [-19.057, 1.698, 19.472], [-18.289, -0.402, 18.959], [-15.604, 2.322, 18.534], [-17.842, 2.866, 18.192], [-16.062, 0.101, 18.556], [-20.373, 4.575, 19.212], [-18.453, 7.171, 19.995], [-18.168, 5.094, 18.81], [-15.339, 7.908, 19.026], [-17.505, 8.607, 18.802], [-16.031, 5.861, 18.125], [-15.128, -0.713, 20.236], [-13.417, 1.726, 18.361], [-13.316, -0.535, 18.31], [-9.596, 2.63, 19.17], [-11.134, 3.546, 17.806], [-10.254, 0.702, 18.083], [-14.59, 4.39, 18.513], [-13.215, 7.227, 19.583], [-12.395, 5.322, 18.637], [-9.922, 8.14, 19.436], [-12.021, 8.569, 18.495], [-10.242, 6.044, 18.685], [-9.439, 4.729, 20.219], [-7.718, 7.49, 19.895], [-7.358, 5.261, 19.417], [-4.793, 7.933, 18.453], [-7.036, 8.443, 18.016], [-5.705, 5.738, 17.929], [-9.875, 2.791, 15.968], [-13.132, -1.393, 15.929], [-9.037, 0.053, 15.997], [-4.893, 1.4, 15.94], [-12.251, -4.133, 16.058], [-8.115, -2.77, 15.952], [-4.075, -1.386, 15.991], [-0.017, -0.067, 16.07], [-11.194, -6.799, 15.991], [-7.248, -5.524, 15.97], [-3.084, -4.145, 16.072], [-6.362, -8.328, 15.955], [-6.025, -2.028, 15.863], [-9.195, -6.195, 15.903], [-5.232, -4.836, 15.871], [-12.002, 2.021, 15.789], [-8.35, -8.989, 15.937], [-4.298, -7.597, 15.908], [-11.027, -0.708, 15.83], [-7.048, 0.695, 15.899], [-2.019, -0.698, 15.862], [-14.152, -4.82, 15.906], [-10.032, -3.407, 15.869], [-7.936, 3.454, 15.898], [-1.599, -2.088, 14.546], [-4.749, -6.212, 14.601], [-11.509, 0.671, 14.559], [-7.41, 2.094, 14.606], [-14.684, -3.464, 14.595], [-10.575, -2.061, 14.578], [-6.545, -0.67, 14.571], [-2.453, 0.683, 14.579], [-13.734, -6.207, 14.592], [-9.687, -4.81, 14.557], [-5.61, -3.454, 14.577], [-8.805, -7.596, 14.567], [-8.554, -1.379, 14.556], [-11.706, -5.52, 14.57], [-7.652, -4.143, 14.549], [-3.611, -2.762, 14.566], [-5.41, 2.783, 14.565], [-6.772, -6.911, 14.568], [-2.721, -5.531, 14.542], [-9.459, 1.375, 14.539], [-4.497, 0.001, 14.561], [-5.864, -9.686, 14.58], [-12.628, -2.76, 14.539], [-10.361, 4.149, 14.563], [-4.055, -1.382, 13.04], [-7.209, -5.526, 13.04], [-3.154, -4.145, 13.04], [-9.913, 2.763, 13.04], [-6.308, -8.289, 13.04], [-13.067, -1.382, 13.04], [-9.012, 0.0, 13.04], [-4.956, 1.382, 13.04], [0.0, 0.0, 13.04], [-12.166, -4.145, 13.04], [-8.11, -2.763, 13.04], [-11.265, -6.908, 13.04], [-11.039, -0.691, 12.996], [-14.193, -4.835, 12.996], [-10.138, -3.454, 12.996], [-6.083, -2.072, 12.996], [-7.885, 3.454, 12.996], [-9.237, -6.217, 12.996], [-5.182, -4.835, 12.996], [-11.94, 2.072, 12.996], [-6.984, 0.691, 12.996], [-8.336, -8.98, 12.996], [-4.28, -7.598, 12.996], [-2.028, -0.691, 12.996], [-6.533, -0.691, 11.507], [-9.688, -4.835, 11.507], [-5.632, -3.454, 11.507], [-1.577, -2.072, 11.507], [-8.786, -7.598, 11.507], [-4.731, -6.217, 11.507], [-11.49, 0.691, 11.507], [-7.435, 2.072, 11.507], [-2.478, 0.691, 11.507], [-14.644, -3.454, 11.507], [-10.589, -2.072, 11.507], [-13.743, -6.217, 11.507], [-2.704, -5.526, 11.51], [-5.858, -9.671, 11.51], [-12.616, -2.763, 11.51], [-8.561, -1.382, 11.51], [-10.363, 4.145, 11.51], [-11.715, -5.526, 11.51], [-7.66, -4.145, 11.51], [-3.605, -2.763, 11.51], [-9.462, 1.382, 11.51], [-5.407, 2.763, 11.51], [-6.759, -6.908, 11.51], [-4.506, 0.0, 11.51], [-9.012, 0.0, 9.993], [-12.166, -4.145, 9.993], [-8.11, -2.763, 9.993], [-4.055, -1.382, 9.993], [-11.265, -6.908, 9.993], [-7.209, -5.526, 9.993], [-3.154, -4.145, 9.993], [-9.913, 2.763, 9.993], [-4.956, 1.382, 9.993], [-6.308, -8.289, 9.993], [-13.067, -1.382, 9.993], [0.0, 0.0, 9.993], [-5.182, -4.835, 10.011], [-8.336, -8.98, 10.011], [-4.28, -7.598, 10.011], [-11.039, -0.691, 10.011], [-2.028, -0.691, 10.011], [-14.193, -4.835, 10.011], [-10.138, -3.454, 10.011], [-6.083, -2.072, 10.011], [-11.94, 2.072, 10.011], [-7.885, 3.454, 10.011], [-9.237, -6.217, 10.011], [-6.984, 0.691, 10.011], [-11.49, 0.691, 8.424], [-14.644, -3.454, 8.424], [-10.589, -2.072, 8.424], [-6.533, -0.691, 8.424], [-13.743, -6.217, 8.424], [-9.688, -4.835, 8.424], [-5.632, -3.454, 8.424], [-1.577, -2.072, 8.424], [-7.435, 2.072, 8.424], [-8.786, -7.598, 8.424], [-4.731, -6.217, 8.424], [-2.478, 0.691, 8.424], [-7.66, -4.145, 8.485], [-5.407, 2.763, 8.485], [-6.759, -6.908, 8.485], [-2.704, -5.526, 8.485], [-4.506, 0.0, 8.485], [-5.858, -9.671, 8.485], [-12.616, -2.763, 8.485], [-8.561, -1.382, 8.485], [-3.605, -2.763, 8.485], [-10.363, 4.145, 8.485], [-11.715, -5.526, 8.485], [-9.462, 1.382, 8.485], [-3.154, -4.145, 7.153], [-6.308, -8.289, 7.153], [-13.067, -1.382, 7.153], [-9.012, 0.0, 7.153], [0.0, 0.0, 7.153], [-12.166, -4.145, 7.153], [-8.11, -2.763, 7.153], [-4.055, -1.382, 7.153], [-9.913, 2.763, 7.153], [-11.265, -6.908, 7.153], [-7.209, -5.526, 7.153], [-4.956, 1.382, 7.153], [-10.138, -3.454, 7.038], [-7.885, 3.454, 7.038], [-9.237, -6.217, 7.038], [-5.182, -4.835, 7.038], [-6.984, 0.691, 7.038], [-8.336, -8.98, 7.038], [-4.28, -7.598, 7.038], [-11.039, -0.691, 7.038], [-6.083, -2.072, 7.038], [-2.028, -0.691, 7.038], [-14.193, -4.835, 7.038], [-11.94, 2.072, 7.038]]}}], "notes_on_the_results": {"notes": ["in the first cell, the atoms of the sheet's lowest plane lie from 1.87 to 2.88 Å over the contact's top plane, and the barriers are means over places that differ by up to 0.69 eV", "in the second cell, the atoms of the sheet's lowest plane lie from 1.87 to 2.87 Å over the contact's top plane, and the barriers are means over places that differ by up to 0.67 eV", "a bond in the sheet has changed by over 10%, so the barriers only say where the free sheet's edges would lie"]}, "run_times": ["starting structure from the learned potential PET-MAD, 2 runs (174 to 198 atoms): 159 to 175 s each on 16 vCPUs (AMD EPYC).", "r²SCAN+rVV10 relaxation in our DFT code, 2 runs (174 to 198 atoms): 1,455 to 2,132 s each on 60 vCPUs (Intel Xeon).", "r²SCAN+rVV10 single point in our DFT code, 2 runs (174 to 198 atoms): 445 to 529 s each on 60 vCPUs (AMD EPYC).", "r²SCAN+rVV10 single points on the whole and its two parts in our DFT code, 2 runs (174 to 198 atoms): 441 to 787 s each on 60 vCPUs (AMD EPYC, Intel Xeon)."]}